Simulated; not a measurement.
{"formula": "TaHSe2", "space_group": "R3m", "property": "relaxed structure and formation energy", "method": {"name": "r²SCAN+rVV10", "program": "dft", "known_error": "On layered crystals in our tests, it missed measured formation enthalpies by 0.08 eV per atom and volumes by 1.9% on average. Its competing phases and elements may have used any of our builds. Put on one zero, their energies agreed within 0.13 meV per atom in nine of ten, but about one magnetic run in fifty ended in another state."}, "notes": ["A learned potential took the relaxation's first steps, and DFT finished it. No distortion of lower symmetry was looked for, except any that an order of spins or orbitals brings, so the crystal may be unstable against one.", "The values with spin–orbit coupling rest on a further run, with no atom moved. All the others leave it out.", "The hull is built from a list of measured and predicted phases of these elements, in the same method. Most of those were relaxed by a learned potential and then loosely by DFT, which in a few left the potential's cell as it was.", "In our tests the cohesive energies of 22 transition metals missed by 0.4 eV per atom on average, and a compound carries its elements' errors in proportion.", "The formation energy leaves out zero-point energy, which matters with so much hydrogen.", "A label such as Se1 counts that element's sites, in the structure's order.", "The formation energy is relative to bcc Ta, H₂ molecules and trigonal Se.", "Our list of phases has no other structure of this formula, so none was compared.", "The gap in r²SCAN+rVV10 is typically 20 to 30% too narrow, by our tests.", "With spin–orbit coupling a gap in r²SCAN+rVV10 is usually too narrow, so it needn't be nearer the real one than the gap without."], "structure": {"cell": {"a": 3.421, "c": 20.108}, "sites": [["Ta", "3a", 0, 0, 0], ["H", "3a", 0, 0, 0.3331], ["Se", "3a", 0, 0, 0.5798], ["Se", "3a", 0, 0, 0.7534]], "relaxed_in": "r²SCAN+rVV10", "before_relaxation": {"source": "a calculated one from the Alexandria database", "space_group": "R3m", "cell": {"a": 3.441, "c": 21.373}, "sites": [["Ta", "3a", 0, 0, 0], ["H", "3a", 0, 0, 0.3333], ["Se", "3a", 0, 0, 0.5842], ["Se", "3a", 0, 0, 0.7491]]}}, "values": {"formation_energy_eV_per_atom": -0.858, "energy_above_hull_meV_per_atom": 0, "cohesive_energy_eV_per_atom": 4.88, "band_gap_eV": 1.87, "gap_is_direct": false, "least_direct_gap_eV": 2.28, "density_g_per_cm3": 8.31, "volume_Å3_per_atom": 16.98, "magnetic_order": "none", "formation_energy_with_spin_orbit_eV_per_atom": -0.852, "band_gap_with_spin_orbit_eV": 1.75, "least_direct_gap_with_spin_orbit_eV": 2.21, "dimensions_of_bonding": 2, "is_polar": true, "nearest_neighbours_Å": {"Ta–H": 1.98, "H–Se": 2.63, "Ta–Se": 2.63}, "neighbours": {"Ta": "3 H at 1.98 Å and 6 Se (3 at 2.63 and 3 at 2.64 Å)", "H": "3 Ta at 1.98 Å", "Se1": "3 H at 2.63 Å and 3 Ta at 2.64 Å", "Se2": "3 Ta at 2.63 Å"}, "shortest_distances_of_other_pairs_Å": {"Ta–Ta": 3.42}, "lowest_mixture_of_other_formulas": [{"formula": "TaSe2", "space_group": "P6_3/mmc", "share_of_atoms": 0.75, "formation_energy_eV_per_atom": -0.938, "structure_is_from": "the Materials Project"}, {"formula": "H2", "space_group": "I4/mmm", "share_of_atoms": 0.25, "formation_energy_eV_per_atom": -0.004, "structure_is_from": "the Materials Project"}], "energy_above_that_mixture_meV_per_atom": -153}, "notes_on_the_results": {"notes": ["Through its 3 H and 6 Se, Ta shares faces with 6 Ta.", "The strongest bonds, judged by their lengths, form layers, and the shortest contact between those is Se–Se at 3.77 Å.", "No moments survive from a start with parallel spins.", "The band gap is indirect, from a point near k = (0.03, 0.03, 1.5) to a point near k = (0.18, 0.18, 0). The least direct gap lies at the zone-boundary point k = (0, 0, 1.5). Here k is in the reciprocal axes of the conventional cell."]}, "run_times": {"relaxation_and_ground_state": ["The learned potential PET-MAD, first guess at the structure, which DFT may not use (4 atoms): 10 s on 4 vCPUs (Intel Xeon).", "r²SCAN+rVV10 single point, 2 runs (4 atoms): 4 s (100 k-points) and 7 s (196 k-points, spin-polarised) on 4 vCPUs (Intel Xeon).", "r²SCAN+rVV10 relaxation, 2 runs (4 atoms): 12 s (196 k-points, 7 steps) and 18 s (578 k-points, 5 steps) on 4 vCPUs (Intel Xeon).", "r²SCAN+rVV10 single point with band energies, 2 runs (4 atoms, 196 k-points): 6 s (bands at 43 k-points) and 10 s (bands at 89 k-points) on 4 vCPUs (Intel Xeon).", "r²SCAN+rVV10+SOC single point with band energies (4 atoms, 100 k-points, bands at 12 k-points): 8 s on 4 vCPUs (Intel Xeon).", "r²SCAN+rVV10+SOC single point with band energies (4 atoms, 100 k-points, with a search for the band edges over many further k-points): 4 s on 16 vCPUs (Intel Xeon).", "Together these used 6.1 vCPU-minutes."]}}